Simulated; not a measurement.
{"formula": "Nd3Si2O8Cl", "space_group": "Pnma", "property": "relaxed structure and formation energy", "method": {"name": "r²SCAN", "program": "our DFT code", "known_error": "On compounds of trivalent lanthanides with 4f in the core in our tests, it missed measured volumes by 1.5% and five formation enthalpies by 0.1 eV per atom on average. Its competing phases and elements may have used any of our builds. Put on one zero, their energies agreed within 0.13 meV per atom in nine of ten, but about one magnetic run in fifty ended in another state."}, "notes": ["A learned potential took the relaxation's first steps, and DFT finished it. No distortion of lower symmetry was looked for, except any that an order of spins or orbitals brings, so the crystal may be unstable against one.", "The hull is built from a list of measured and predicted phases of these elements, in the same method. Most of those were relaxed by a learned potential and then loosely by DFT, which in a few left the potential's cell as it was.", "A label such as Nd1 counts that element's sites, in the structure's order.", "Nd is calculated as trivalent, with its 4f electrons held in the core, so their moment and levels are left out. Its PAW file is pslibrary's, regenerated with an added f projector that was set by agreement with VASP.", "Holding 4f in the core leaves false steps in formation energy from one lanthanide to the next. In our tests against measurement, and relative to La₂O₃, the sesquioxides in plain r²SCAN are bound too weakly by 0.4 eV for each Pr, 0.25 for Nd and 0.1 for Sm, and too strongly by up to 0.1 for Tb to Er and 0.2 for Tm. Gd's and Lu's, with 4f in the valence, are 0.15 and 0.2 too weak on that scale. The steps are smaller in alloys. The energy above the hull mostly cancels these steps. A frozen 4f shell overstates the lanthanides' contraction. In our r²SCAN tests against measured cells, insulators' volumes were typically 2% too large with Pr or Nd and 1 to 2% too small with Dy to Tm, against 0.5% too large with Y, La or Lu.", "The gap in r²SCAN is usually too narrow, but the 4f levels that are left out, above all Pr's and Tb's, can really lie inside a wide gap, and make the real one narrower still."], "structure": {"cell": {"a": 7.132, "b": 18.228, "c": 6.329}, "sites": [["Nd", "4c", 0.1939, 0.25, 0.1182], ["Nd", "8d", 0.0232, 0.5912, 0.3739], ["Si", "8d", 0.0321, 0.6, 0.8785], ["O", "8d", 0.0172, 0.5313, 0.7178], ["O", "8d", 0.0448, 0.6736, 0.724], ["O", "8d", 0.152, 0.1185, 0.9726], ["O", "8d", 0.2022, 0.5954, 0.0465], ["Cl", "4c", 0.4425, 0.25, 0.7583]], "relaxed_in": "r²SCAN", "before_relaxation": {"source": "a measured one from the Crystallography Open Database", "space_group": "Pnma", "cell": {"a": 7.094, "b": 18.157, "c": 6.315}, "sites": [["Nd", "4c", 0.1913, 0.25, 0.119], ["Nd", "8d", 0.0264, 0.5906, 0.3754], ["Si", "8d", 0.0353, 0.5999, 0.8804], ["O", "8d", 0.0167, 0.5316, 0.721], ["O", "8d", 0.0483, 0.6745, 0.7292], ["O", "8d", 0.149, 0.119, 0.9725], ["O", "8d", 0.2063, 0.595, 0.0596], ["Cl", "4c", 0.4426, 0.25, 0.7641]]}}, "values": {"formation_energy_eV_per_atom": -3.447, "energy_above_hull_meV_per_atom": 0, "band_gap_eV": 4.88, "gap_is_direct": false, "least_direct_gap_eV": 4.96, "density_g_per_cm3": 5.27, "volume_Å3_per_atom": 14.69, "magnetic_order_without_4f_moments": "none", "dimensions_of_bonding": 3, "is_polar": false, "nearest_neighbours_Å": {"Si–O": 1.61, "Nd–O": 2.33, "Nd–Cl": 2.89}, "neighbours": {"Nd1": "6 O (4 at 2.42 and 2 at 2.59 Å) and 2 Cl at 2.89 and 2.98 Å", "Nd2": "7 O at 2.33 to 2.68 Å and 1 Cl at 3.00 Å", "Si": "4 O at 1.61 to 1.66 Å [SiO₄ tetrahedron, angles 102 to 118°]", "O1 and O4": "1 Si at 1.61 to 1.62 Å and 2 Nd at 2.33 to 2.44 Å", "O2 and O3": "1 Si at 1.65 to 1.66 Å and 3 Nd at 2.42 to 2.68 Å", "Cl": "4 Nd (1 at 2.89, 1 at 2.98 and 2 at 3.00 Å)"}, "shortest_distances_of_other_pairs_Å": {"Nd–Si": 3.14, "Nd–Nd": 3.7, "Si–Si": 3.92}, "lowest_mixture_of_other_formulas": [{"formula": "Nd2Si2O7", "space_group": "P2_1/c", "share_of_atoms": 0.786, "formation_energy_eV_per_atom": -3.446, "structure_is_from": "the Materials Project"}, {"formula": "NdOCl", "space_group": "P4/nmm", "share_of_atoms": 0.214, "formation_energy_eV_per_atom": -3.391, "structure_is_from": "the Materials Project"}], "energy_above_that_mixture_meV_per_atom": -13}, "measured": ["Measured at an unlisted temperature: a = 7.094 Å, b = 18.157 Å and c = 6.315 Å (Zeitschrift für anorganische und allgemeine Chemie 626, 2236, 2000; COD 1526630). The relaxed volume is 1.1% larger. In the measured cell, the relaxed fractional coordinates put every atom within 0.09 Å of its measured place.", "Measured: volume 14.52 Å³/atom (diffraction)."], "notes_on_the_results": {"notes": ["Through its 6 O and 2 Cl, Nd1 shares faces with 2 Nd, edges with 4 Nd and 2 Si, and corners with 4 Nd and 2 Si. Through its 7 O and 1 Cl, Nd2 shares a face with 1 Nd, edges with 4 Nd and 2 Si, and corners with 2 Nd and 3 Si. Through its 4 O, Si shares edges with 3 Nd, and corners with 4 Nd.", "The formation energy is relative to double hcp Nd, diamond Si, O₂ molecules and Cl₂ molecules.", "Another structure of this formula, a measured one (COD 1526629) in space group C2/c, lies 1 meV per atom below the crystal, which counts as a tie, and its volume is about 4% smaller.", "The relaxed crystal is itself among the listed phases, one from the Materials Project, and the Materials Project or the COD lists a sample in its space group.", "No moments survive from a start with parallel spins.", "The band gap is indirect, from the zone-boundary point k = (0, 0.5, 0.5) to Γ. The least direct gap lies at the zone-boundary point k = (0, 0.5, 0.5). Here k is in the reciprocal axes of the conventional cell."]}, "run_times": {"relaxation_and_ground_state": ["The learned potential PET-OMat, first guess at the structure, which DFT may not use (56 atoms): 19 s on 4 vCPUs (AMD EPYC).", "Our DFT code, r²SCAN single point, 2 runs (56 atoms): 21 s (12 k-points, spin-polarised) and 24 s (50 k-points) on 16 vCPUs (AMD EPYC).", "Our DFT code, r²SCAN relaxation (56 atoms, 12 k-points, 5 steps): 16 s on 16 vCPUs (AMD EPYC).", "Our DFT code, r²SCAN single point with band energies, 2 runs (56 atoms, 12 k-points): 17 s (bands at 9 k-points) and 27 s (bands at 33 k-points) on 16 vCPUs (AMD EPYC).", "Together these used 29 vCPU-minutes."]}}